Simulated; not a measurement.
{"formula": "Ba2BiAlS5", "space_group": "Cmc2_1", "property": "piezoelectric response", "method": {"name": "r²SCAN+rVV10, from the Berry phases and stresses of strained cells, the Born charges and the vibrations at Γ, at 0 K, with the response to a field in r²SCAN", "program": "dft", "known_error": "In our tests of r²SCAN on three crystals like wurtzite, d₃₃ was 2 to 20% from the measured one, and a soft crystal's coefficients, or those whose electrons' and atoms' parts largely cancel, can be much further off."}, "notes": ["The coefficients are the independent ones of one domain, in Voigt's notation, with x along a and y in the plane of a and b. e is for a held strain, and d for a free crystal. Both change sign in the inverted crystal.", "The values leave out spin–orbit coupling.", "The remaining notes are on the crystal's structure and ground state.", "Without spin–orbit coupling, the gap in r²SCAN+rVV10 of a compound of Pb, Bi or Po can be far wider than the real one, as it is in PbTe and Bi₂Te₃.", "With spin–orbit coupling a gap in r²SCAN+rVV10 is usually too narrow, so it needn't be nearer the real one than the gap without."], "caution": "The crystal's structure or ground state is in some doubt; see the notes after the results.", "structure": {"cell": {"a": 4.065, "b": 17.929, "c": 13.096}, "sites": [["Ba", "4a", 0, 0.1133, 0], ["Ba", "4a", 0, 0.1317, 0.3543], ["Bi", "4a", 0, 0.2027, 0.651], ["Al", "4a", 0, 0.4491, 0.2654], ["S", "4a", 0, 0.0264, 0.6791], ["S", "4a", 0, 0.2903, 0.0091], ["S", "4a", 0, 0.3255, 0.3072], ["S", "4a", 0, 0.346, 0.6748], ["S", "4a", 0, 0.4928, 0.9143]], "relaxed_in": "r²SCAN+rVV10", "starting_structure": "a calculated one from the Alexandria database"}, "values": {"largest_longitudinal_e_C_per_m2": 0.28, "largest_longitudinal_d_pC_per_N": 4.6, "largest_shear_d_pC_per_N": 8.8, "size_of_hydrostatic_d_pC_per_N": 2.1, "largest_longitudinal_g_mV_m_per_N": 37.4, "largest_thickness_coupling_k2_percent": 0.4, "largest_shear_thickness_coupling_k2_percent": 1.2, "largest_clamped_film_e31f_C_per_m2": 0.3, "largest_harvesting_figure_GPa": 0.66, "e_C_per_m2": {"e15": 0.34, "e24": -0.06, "e31": 0.07, "e32": 0.26, "e33": -0.04}, "d_pC_per_N": {"d15": 8.8, "d24": -3.1, "d31": 0.6, "d32": 6.1, "d33": -4.6}, "elastic_constants_GPa": {"C11": 96.6, "C12": 30.3, "C13": 37.0, "C22": 66.6, "C23": 36.1, "C33": 62.3, "C44": 19.2, "C55": 38.5, "C66": 28.4}}, "ground_state": {"method": "r²SCAN+rVV10", "program": "dft", "energy_above_hull_meV_per_atom": 33, "magnetic_order": "none"}, "notes_on_the_results": {"notes": ["The longitudinal e is largest in size along (x, y, z) = (0.83, 0.00, 0.56), at +0.28 C/m². Of that, +0.22 comes from the electrons with the atoms held, and +0.06 from the atoms' shifts, to which the vibration at 140 cm⁻¹ (84% S and 15% Al, by kinetic energy) gives +0.17.", "A plate's most nearly longitudinal thickness vibration has a coupling k² of up to 0.4%, with the plate's normal along (x, y, z) = (0.79, 0.00, 0.61). Along it, the static permittivity with the cell held is 22.3, and the stiffness against stretching is 100 GPa. A shear thickness vibration's k² is up to 1.2%, with the normal along a. Its motion is along (x, y, z) = (0.00, 0.00, 1.00), with an e of 0.34 C/m² in size and a stiffness at zero field of 38.5 GPa. The static permittivity along that normal is 27.4.", "In a film that its substrate holds in the plane, the transverse coefficient e₃₁,f, which is the charge on its faces for a stretch in the plane, is up to 0.30 C/m² in size, with the film's normal along (x, y, z) = (0.76, 0.00, 0.65). With that normal, e₃₁,f is −0.30 C/m² for a stretch along (x, y, z) = (−0.65, 0.00, 0.76), against +0.07 for one across that. Of the −0.30, −0.19 comes from the electrons with the atoms held, and −0.11 from the atoms' shifts, to which the vibration at 140 cm⁻¹ (84% S and 15% Al, by kinetic energy) gives −0.19. The harvesting figure e₃₁,f²/ε is up to 0.66 GPa, with the normal along c, where e₃₁,f is 0.28 C/m² in size and the film's relative permittivity is 13.7.", "In size, the largest longitudinal d is 4.6 pC/N, along c. The largest voltage coefficient g of a plate with electrodes on its faces, which is d over the free crystal's permittivity, both along its normal, is 37.4 mV m/N, along c. The largest shear coefficient of any cut is 8.8 pC/N in size, with the field along (x, y, z) = (0.73, 0.00, 0.68), and the shear in the plane normal to the field. The hydrostatic coefficient, which is the polarisation that an equal pressure on all sides gives, is 2.1 pC/N in size. For a field along the polar axis, in whichever sense gives the larger result, the least of the three principal strain coefficients is −4.6 pC/N.", "The remaining notes are on the crystal's structure and ground state.", "The crystal lies 33 meV per atom above another structure of this formula, one built by analogy with a form of Ba₂BiGaS₅, in space group Pnma."]}, "run_times": {"this_property": ["r²SCAN+rVV10 finite-difference Γ-point phonons with their ground state (18 atoms, 40 k-points): 4.3 min on 16 vCPUs (Intel Xeon).", "r²SCAN DFPT permittivity and Born charges with their ground state (18 atoms, 40 k-points, further k-points of its own for the field's response): 52 s on 16 vCPUs (Intel Xeon).", "r²SCAN+rVV10 single point with Berry-phase polarisation, 7 runs (18 atoms, 72 k-points): 7 to 19 s each on 16 vCPUs, summing to 91 s.", "Together these used 1.8 vCPU-hours."]}}